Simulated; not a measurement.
{"formula": "Fr2AgAmCl6", "space_group": "Fm-3m", "property": "effective masses", "method": {"name": "r²SCAN+rVV10 without spin–orbit coupling or phonons, as the bare bands' conductivity masses, averaged over each edge's carriers at 300 K", "program": "The DFT code and BoltzTraP2 26.3.1"}, "notes": ["The distance to the next band is the least at one k-point, among the states within 0.1 eV of the edge.", "The masses are averaged over magnetic domains.", "The moments are held in their order, which a real crystal may have lost at 300 K. Another order, even of nearly the same energy, can halve or double a heavy mass.", "The magnetic cell is 4 times as large as the crystal's primitive cell. That folds the bands, so the next band can be the same one, brought from another wavevector.", "In reality an actinide's 5f bands are much changed by spin–orbit coupling and by correlation, which are left out, so the figures for any edge that is made of them are only a rough guide.", "The remaining notes are on the crystal's structure and ground state.", "Nearly all the compounds of Am and Fr from which the hull is built are copies of like elements' compounds, so a missing competing phase is likelier than usual.", "A partly filled 5f shell has several states in r²SCAN, and a calculation can end in one that is up to 0.1 eV per atom above the lowest, with another gap and another ranking of the magnetic orders. In our tests against measurement, r²SCAN bound trivalent americium too weakly, by about 0.8 eV for each Am atom, and tetravalent by 0.4. So it can make americium divalent where it really isn't.", "The ground state's moments on americium are the spins alone, without the orbital moments that spin–orbit coupling brings. In trivalent americium, the usual kind, the orbital moment cancels the spin, so americium may really have no moment.", "r²SCAN puts the filled 5f levels of americium too high and the empty ones too low, so the real gap may be much wider than r²SCAN's, as it was by 1.5 to 2 eV in our tests of three dioxides.", "r²SCAN+rVV10 can choose the wrong magnetic order, or give one to a crystal that really has none."], "caution": "Some of these results are doubtful; see the notes after them.", "values": {"electron_mass_mₑ": 11, "electron_density_of_states_mass_mₑ": 5.7, "effective_density_of_conduction_states_at_300_K_per_cm3": 3.4e+20, "distance_to_the_next_conduction_band_of_its_spin_eV": 0.01, "hole_mass_mₑ": 3.2, "hole_density_of_states_mass_mₑ": 4.0, "effective_density_of_valence_states_at_300_K_per_cm3": 2e+20, "distance_to_the_next_valence_band_of_its_spin_eV": 0.02}, "structure": {"cell": {"a": 10.781}, "sites": [["Fr", "8c", 0.25, 0.25, 0.25], ["Ag", "4a", 0, 0, 0], ["Am", "4b", 0.5, 0.5, 0.5], ["Cl", "24e", 0.2501, 0, 0]], "relaxed_in": "r²SCAN+rVV10", "starting_structure": "a guess, made by putting other elements into another crystal's structure, with its cell estimated from like compounds, by learned potentials and a fit to DFT's volumes"}, "ground_state": {"method": "r²SCAN+rVV10", "program": "dft", "energy_above_hull_meV_per_atom": 0, "magnetic_order": "antiferromagnetic", "kind_of_order_is_decided_in_this_method": false}, "notes_on_the_results": {"notes": ["The gap of these bands, 0.41 eV, is well under HSE06's, 2.43, so their edges may be other states than the real ones, or have other shapes.", "The remaining notes are on the crystal's structure and ground state.", "The magnetic order is undecided, since the lowest states are too close to rank with confidence.", "In its magnetic order, a distortion strains the crystal by up to 0.7% and shifts atoms by up to 0.03 Å, which is averaged out in the structure that is given.", "The ground state's band edges weren't searched for again with spin–orbit coupling, so its gap with that may be too wide."], "on_the_method": {"known_error": "We have no test on magnets or on bands as narrow as its electrons' and holes', whose masses depend strongly on the functional, and whose real carriers often hop as small polarons."}}, "run_times": {"this_property": ["r²SCAN+rVV10 single point with band energies, 7 runs (40 atoms, 36 k-points, spin-polarised): from 5.9 min (bands at 19 k-points) to 23 min (bands at 160 k-points) on 16 vCPUs (Intel Xeon), summing to 95 min.", "BoltzTraP2, band interpolation and Boltzmann transport (40 atoms, 12 bands, 193 irreducible k-points): 3 s on 4 vCPUs (AMD EPYC).", "Together these used 25 vCPU-hours."]}}